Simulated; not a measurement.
{"formula": "RbCaPSe4", "space_group": "P2_1/m", "property": "electric field gradients and quadrupole couplings", "method": {"name": "r²SCAN+rVV10", "program": "dft", "known_error": "In our tests on 74 crystals, 83 quadrupole couplings of various elements lay typically 10% from the measured ones, and within 25% four times in five, though small ones can be far off."}, "notes": ["The gradients are for atoms at rest. Vzz is the tensor's principal value of largest size. A coupling is the size of eQVzz/h, for the isotope's tabulated quadrupole moment Q (Stone, IAEA, INDC(NDS)-0833, 2021). A site's number counts its element's sites in the structure's order.", "The remaining notes are on the crystal's structure and ground state.", "The gap in r²SCAN+rVV10 is typically 20 to 30% too narrow, by our tests."], "caution": "Some of these results are doubtful; see the notes after them.", "structure": {"cell": {"a": 6.708, "b": 6.961, "c": 9.134, "beta": 108.33}, "sites": [["Rb", "2e", 0.2365, 0.25, 0.434], ["Ca", "2e", 0.264, 0.25, 0.9496], ["P", "2e", 0.7026, 0.25, 0.8208], ["Se", "2e", 0.8975, 0.25, 0.0645], ["Se", "2e", 0.8942, 0.25, 0.6649], ["Se", "4f", 0.4912, -0.0014, 0.7792]], "relaxed_in": "r²SCAN+rVV10", "starting_structure": "a calculated one from the Alexandria database"}, "values": {"sites": {"Rb": {"Vzz_1e21_V_per_m2": 2.91, "asymmetry": 0.61, "Vzz_axis": "at 55° to its shortest bond (to Se)", "isotope": "87Rb", "quadrupole_coupling_size_MHz": 9.39, "highest_NQR_line_MHz": 4.98}, "Ca": {"Vzz_1e21_V_per_m2": 1.54, "asymmetry": 0.81, "isotope": "43Ca", "quadrupole_coupling_size_MHz": 1.51, "highest_NQR_line_MHz": 0.302}, "P": {"Vzz_1e21_V_per_m2": -0.41, "asymmetry": 0.25}, "Se1": {"Vzz_1e21_V_per_m2": 45.1, "asymmetry": 0.06}, "Se2": {"Vzz_1e21_V_per_m2": 46.2, "asymmetry": 0.09}, "Se3": {"Vzz_1e21_V_per_m2": 45.9, "asymmetry": 0.01}}}, "ground_state": {"method": "r²SCAN+rVV10", "program": "dft", "energy_above_hull_meV_per_atom": 0, "magnetic_order": "none"}, "notes_on_the_results": {"notes": ["Where the asymmetry is near 1, Vzz's sign and axis say little."]}, "run_times": {"this_property": ["r²SCAN+rVV10 single point with electric field gradients (14 atoms, 96 k-points): 9 s on 16 vCPUs (AMD EPYC)."]}}